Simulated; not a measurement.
{"formula": "TlFeCl5", "space_group": "P-1", "property": "electric field gradients and quadrupole couplings", "method": {"name": "r²SCAN+U+rVV10 (U = 2.5 eV on Fe)", "program": "dft", "known_error": "In our tests on 74 crystals, none a known magnet or with a U, 83 quadrupole couplings lay typically 10% from the measured ones, but small ones can be far off, and in four salts with nearly degenerate d orbitals Fe's Mössbauer splittings were mostly 1.6 to 3 times too large."}, "notes": ["The gradients are for atoms at rest. Vzz is the tensor's principal value of largest size. A coupling is the size of eQVzz/h, for the isotope's tabulated quadrupole moment Q (Stone, IAEA, INDC(NDS)-0833, 2021). A site's number counts its element's sites in the structure's order.", "Spin–orbit coupling is left out, which can move the gradients at and beside Tl. In our tests it moved some heavy elements' by next to nothing, and Bi's in Bi₂Se₃ by over half.", "We haven't compared a gradient at Tl1 and Tl2 with measurement, so the known error doesn't cover it.", "The gradients are those of the magnetic state, whose order, uneven filling of the orbitals or slight distortion can give a site a gradient or an asymmetry that the structure's symmetry forbids. Where it makes a site's atoms differ, the largest is given. An NQR line leaves out the hyperfine field of that order, which would split it.", "The remaining notes are on the crystal's structure and ground state.", "In our tests on five chlorides and bromides, the gap in r²SCAN with a U was up to 1.5 eV too narrow.", "r²SCAN+U+rVV10 can choose the wrong magnetic order, or give one to a crystal that really has none."], "caution": "Some of these results are doubtful; see the notes after them.", "values": {"sites": {"Tl1": {"Vzz_1e21_V_per_m2": -50.8, "asymmetry": 0.09}, "Tl2": {"Vzz_1e21_V_per_m2": 10.1, "asymmetry": 0.31}, "Fe": {"Vzz_1e21_V_per_m2": -3.33, "asymmetry": 0.76}, "Cl1": {"Vzz_1e21_V_per_m2": 29.3, "asymmetry": 0.04, "Vzz_axis": "towards a neighbouring Tl", "isotope": "35Cl", "quadrupole_coupling_size_MHz": 57.8, "highest_NQR_line_MHz": 28.9}, "Cl2": {"Vzz_1e21_V_per_m2": -9.29, "asymmetry": 0.89, "Vzz_axis": "at 88° to its shortest bond (to Fe)", "isotope": "35Cl", "quadrupole_coupling_size_MHz": 18.4, "highest_NQR_line_MHz": 10.3}, "Cl3": {"Vzz_1e21_V_per_m2": 11.2, "asymmetry": 0.09, "Vzz_axis": "towards a neighbouring Fe", "isotope": "35Cl", "quadrupole_coupling_size_MHz": 22.1, "highest_NQR_line_MHz": 11.1}, "Cl4": {"Vzz_1e21_V_per_m2": 10.4, "asymmetry": 0.69, "Vzz_axis": "at 21° to its shortest bond (to Fe)", "isotope": "35Cl", "quadrupole_coupling_size_MHz": 20.5, "highest_NQR_line_MHz": 11.1}, "Cl5": {"Vzz_1e21_V_per_m2": 10.4, "asymmetry": 0.28, "Vzz_axis": "towards a neighbouring Fe", "isotope": "35Cl", "quadrupole_coupling_size_MHz": 20.5, "highest_NQR_line_MHz": 10.4}}}, "structure": {"cell": {"a": 6.854, "b": 7.319, "c": 9.01, "alpha": 97.57, "beta": 104.03, "gamma": 106.06}, "sites": [["Tl", "1a", 0, 0, 0], ["Tl", "1g", 0, 0.5, 0.5], ["Fe", "2i", 0.5026, 0.1812, 0.7704], ["Cl", "2i", 0.0925, 0.2049, 0.2492], ["Cl", "2i", 0.1397, 0.7233, 0.1546], ["Cl", "2i", 0.382, 0.8856, 0.6303], ["Cl", "2i", 0.4063, 0.2111, 0.9908], ["Cl", "2i", 0.4074, 0.3898, 0.6419]], "relaxed_in": "r²SCAN+U+rVV10 (U = 2.5 eV on Fe)", "starting_structure": "a calculated one from the Alexandria database"}, "ground_state": {"method": "r²SCAN+U+rVV10", "program": "dft", "energy_above_hull_meV_per_atom": 59, "magnetic_order": "antiferromagnetic"}, "notes_on_the_results": {"notes": ["By Löwdin's projections, Cl1's p orbital along the axis of Vzz holds 1.47 electrons, and the two across it 1.93 each on average; Cl3's p orbital along the axis of Vzz holds 1.71 electrons, and the two across it 1.89 each on average; Cl5's p orbital along the axis of Vzz holds 1.71 electrons, and the two across it 1.89 each on average. These counts move charge from anions to cations, so they compare only between sites with like neighbours, and to about 0.03 electron. In our tests such counts followed large changes of a gradient, but not always those of about 10%.", "Where the asymmetry is near 1, Vzz's sign and axis say little.", "The remaining notes are on the crystal's structure and ground state.", "The crystal's relaxation moved far from the starting structure."]}, "run_times": {"this_property": ["r²SCAN+U+rVV10 single point with electric field gradients (28 atoms, 60 k-points, spin-polarised): 74 s on 16 vCPUs (AMD EPYC).", "r²SCAN+U+rVV10 single point (28 atoms, 60 k-points, spin-polarised): 3.8 min on 16 vCPUs (Intel Xeon).", "Together these used 80 vCPU-minutes."]}}